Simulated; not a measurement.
{"formula": "IrZnGe", "space_group": "P4/nmm", "property": "orbital make-up of the electronic states", "method": {"name": "r²SCAN, with Löwdin's projections of the states", "program": "our DFT code", "known_error": "In our tests on 61 crystals, our DFT code and VASP agreed within 0.05 eV on a centre and 1 point on a share nine times in ten, but another choice of orbitals often changes a share by 10 to 60% of itself, and typically moves a centre by 0.1 eV, or by 0.3 for an early metal's d and 0.7 for a metal's p."}, "notes": ["Our DFT code projects the states on free atoms' orbitals, made orthogonal by Löwdin's method, and our own script averages over energy, so counts and shares are approximate.", "A shell's centre is the mean energy of the middle 80% of its filled states, over all its element's atoms, and its marks are the means around their 10% and 90% points. Its count includes its share of the bonds, so a formally empty shell has one too.", "In our tests against measurement (in arXiv:1505.05245 and arXiv:2007.11150), r²SCAN put the d states of Zn and Cd 1.6 to 3.2 eV too high.", "Energies are from the Fermi level, and states are counted down to −12 eV, or −17 for Zn 3d, Ge 4s and Ge 4p. A shell may have gaps between its marks, so its centre is a mean and needn't be a level. Weight in a distant band can pull a mark far out, and the centre too.", "Densities of states are of both spins, and are converged to about 5%, except beside narrow peaks and in dips. Those at the Fermi level are averaged over about 0.1 eV, so beside a steep edge they take in its tail.", "The rest of the states lies in shells that aren't named, such as most elements' outer s, or in no orbital, as between the atoms. Most metals' empty p shells aren't projected on, so their neighbours' counts and shares take in part of that weight.", "These states are calculated without spin–orbit coupling, which would split Ir 5d."], "values": {"filled_shells": {"Ir 5d": {"electrons_per_atom": 8.2, "centre_eV": -3.48, "lower_mark_eV": -6.6, "upper_mark_eV": -1.5}, "Zn 3d": {"electrons_per_atom": 10.0, "centre_eV": -7.57, "lower_mark_eV": -7.9, "upper_mark_eV": -6.8}, "Ge 4s": {"electrons_per_atom": 1.6, "centre_eV": -9.25, "lower_mark_eV": -11.3, "upper_mark_eV": -3.1}, "Ge 4p": {"electrons_per_atom": 3.1, "centre_eV": -4.21, "lower_mark_eV": -7.6, "upper_mark_eV": -1.1}}, "states_at_the_fermi_level_per_eV_per_atom": 0.3, "mean_states_per_eV_per_atom_in_ranges_from_the_fermi_level": {"−1.5 to 0 eV": 0.29, "−0.3 to 0 eV": 0.35, "0 to 0.3 eV": 0.27, "0 to 1.5 eV": 0.38}, "shares_at_the_fermi_level_percent": {"Ge 4p": 36, "Ir 5d": 34, "Ge 4s": 4, "Zn 3d": 1, "the rest": 24}, "states_at_the_fermi_level_per_eV_per_atom_of_its_element": {"Ir 5d": 0.31, "Zn 3d": 0.012, "Ge 4s": 0.034, "Ge 4p": 0.33}}, "structure": {"origin_choice": 2, "cell": {"a": 4.101, "c": 5.671}, "sites": [["Ir", "2a", 0.75, 0.25, 0], ["Zn", "2c", 0.25, 0.25, 0.3013], ["Ge", "2c", 0.25, 0.25, 0.7338]], "relaxed_in": "r²SCAN", "starting_structure": "a calculated one from the Alexandria database"}, "ground_state": {"method": "r²SCAN", "program": "our DFT code", "energy_above_hull_meV_per_atom": 57, "magnetic_order": "none"}, "notes_on_the_results": {"notes": ["Within 1.5 eV of the Fermi level the density of states, per eV and atom and averaged over about 0.1 eV, is highest (0.66) at +1.40 eV. Within 1.5 eV of the Fermi level it is lowest (0.18) at −0.80 eV."]}, "run_times": {"this_property": ["Our DFT code, r²SCAN single point with density of states (6 atoms, 486 k-points, 3,072-point k-mesh for the density of states): 30 s on 4 vCPUs (AMD EPYC)."]}}